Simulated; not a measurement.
{"formula": "Cs2Li3FeO4", "space_group": "Ibam", "property": "magnetic ground state among collinear orders", "method": {"name": "r²SCAN+U (U = 2.5 eV on Fe)", "program": "dft", "known_error": "On oxides and halides with a U in our tests, it told rightly whether a magnet has a net moment or is an antiferromagnet in 158 of 184, missed measured ordered moments by 0.3 μB on average, and gave an order to 10 of 11 that really have none. Its competing phases and elements may have used any of our builds. Put on one zero, their energies agreed within 0.13 meV per atom in nine of ten, but about one magnetic run in fifty ended in another state."}, "notes": ["The moments are spins alone, and a site's is that within a sphere whose radius is about 0.4 of its atom's shortest bond.", "In our tests on oxides, the gap in r²SCAN with a U missed measured ones by 0.5 eV on average, and was about as often too wide as too narrow."], "caution": "Some of these results are doubtful; see the notes after them.", "values": {"magnetic_order": "antiferromagnetic", "kind_of_order_is_decided_in_this_method": true, "net_moment_μB_per_formula_unit": 0.0, "site_moments_μB": {"Fe": [3.7, -3.7], "O": [0.18, -0.18]}, "list_of_orders": [{"order": "the ground state's order (spins opposed in all of the Fe–Fe pairs at 5.04 Å, half at 5.61 Å and all at 5.94 Å)", "energy_meV_per_magnetic_atom": -1.9}, {"order": "spins opposed in all of the Fe–Fe pairs at 5.04 Å, half at 5.61 Å and half at 5.94 Å", "energy_meV_per_magnetic_atom": -1.5}, {"order": "spins opposed in all of the Fe–Fe pairs at 5.04 Å, half at 5.61 Å and none at 5.94 Å", "energy_meV_per_magnetic_atom": -1.0}, {"order": "parallel spins", "energy_meV_per_magnetic_atom": 0}]}, "structure": {"cell": {"a": 5.04, "b": 10.021, "c": 11.886}, "sites": [["Cs", "8j", 0.2392, 0.1277, 0], ["Li", "4a", 0, 0, 0.25], ["Li", "8g", 0, 0.241, 0.25], ["Fe", "4b", 0.5, 0, 0.25], ["O", "16k", 0.2362, 0.381, 0.1759]], "relaxed_in": "r²SCAN+U (U = 2.5 eV on Fe)", "starting_structure": "a guess, made by putting other elements into another crystal's structure, and relaxing or resizing it with learned potentials"}, "ground_state": {"method": "r²SCAN+U", "program": "dft", "energy_above_hull_meV_per_atom": 0}, "notes_on_the_results": {"notes": ["By their coarse meshes of k-points, the list's energies can be several meV off.", "Spins are opposed in all of the Fe–Fe pairs at 5.04 Å and in half at 5.61 Å.", "This is the lowest state found from nine collinear starts. The list's distances and energies, per Fe, are from rougher runs with fewer k-points, on the structure relaxed from parallel spins. With the full k-points, and relaxed only where that promised a gain, this state lies 1.9 meV per Fe below parallel spins. Relaxing this order promised next to no gain, so its structure is the one to which the parallel start relaxed. The list leaves out further states, from +0.1 up."]}}